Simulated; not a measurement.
{"series": "A free film of polar orthorhombic (Pca2₁) HfO2 with (111) faces, 2 layers of cations thick, at its crystal's own lattice, with both faces ended alike", "what_changes": "the ending", "about": "These values are gathered from the members' own records, and the series may have further members that aren't given here. A pair of members is compared in the methods that have both. The methods disagree on it if two put it in opposite orders, each by more than any stated margin, and it's otherwise too close to tell if one is within that margin. Signs are counted likewise. A percentage is null where the mean size is within the margin. Agreement between methods doesn't show that they're right.", "quantities": [{"quantity": "the film's gap, in eV", "methods_and_checks": [{"for": ["bare"], "about": "Single points, in VASP unless another code is named, on r²SCAN+rVV10 structures that the learned potential PET-MAD searched, at 0 K with static nuclei. One-shot HSE06 is HSE06's energy and levels on r²SCAN+rVV10's orbitals, without self-consistency. The crystals' ionisation energies in HSE06, one-shot or self-consistent, against 9 from photoemission on oxides and GaN: 7% off on average (our mark is 10%), and 3 are too large in size; the changes between them are 71% off (mark 50%), and 24 of 27 go the right way. This missed our marks. A search with twice the effort, from another seed, found a lower form, by over 0.02 J/m², in 0 of 40 bare films that keep their phase. The largest gain was 0.00 J/m², or 0% of their mean surface energy. The records give the forms so found, but a film with no such start may have missed as much. One-shot gaps are wider than self-consistent ones by 10% in TiO2, 32% in CeO2, and within 5% of them in our other compounds that had both."}, {"for": ["4 × (H2O taken up) on each face"], "about": "Single points, in VASP unless another code is named, on r²SCAN+rVV10 structures that the learned potential PET-MAD searched, at 0 K with static nuclei. One-shot HSE06 is HSE06's energy and levels on r²SCAN+rVV10's orbitals, without self-consistency. The crystals' ionisation energies in HSE06, one-shot or self-consistent, against 9 from photoemission on oxides and GaN: 7% off on average (our mark is 10%), and 3 are too large in size; the changes between them are 71% off (mark 50%), and 24 of 27 go the right way. This missed our marks. A search with twice the effort, from another seed, found a lower form, by over 0.02 J/m², in 3 of 34 films with an ending or moved ions that keep their phase. The largest gain was 0.09 J/m², or 8% of their mean surface energy. The records give the forms so found, but a film with no such start may have missed as much. With hydrogen on the faces, the levels depend on which of several nearly tied arrangements is lowest. In 33 of our first 94 watered films with several forms, those within 0.1 eV of each other differed by over 0.5 eV in the vacuum's step, and by up to 1.9 eV, or 30% of an ionisation energy. One-shot gaps are wider than self-consistent ones by 10% in TiO2, 32% in CeO2, and within 5% of them in our other compounds that had both."}, {"for": ["4 × (O replaced by 2 F) on each face"], "about": "Single points, in VASP unless another code is named, on r²SCAN+rVV10 structures that the learned potential PET-MAD searched, at 0 K with static nuclei. One-shot HSE06 is HSE06's energy and levels on r²SCAN+rVV10's orbitals, without self-consistency. The crystals' ionisation energies in HSE06, one-shot or self-consistent, against 9 from photoemission on oxides and GaN: 7% off on average (our mark is 10%), and 3 are too large in size; the changes between them are 71% off (mark 50%), and 24 of 27 go the right way. This missed our marks. A search with twice the effort, from another seed, found a lower form, by over 0.02 J/m², in 3 of 34 films with an ending or moved ions that keep their phase. The largest gain was 0.09 J/m², or 8% of their mean surface energy. The records give the forms so found, but a film with no such start may have missed as much. One-shot gaps are wider than self-consistent ones by 10% in TiO2, 32% in CeO2, and within 5% of them in our other compounds that had both."}], "members": [{"member": "bare", "note": "Its faces have over 11 μC/cm² of uncancelled charge. Its polar shift is only rough, and can be off by up to 40% of the crystal's. It's taken from its middle cations' bonded anions alone, as the film is too thin or too rearranged for their whole cages.", "r²SCAN+rVV10": 4.3, "one-shot HSE06": 5.45, "HSE06": 5.27}, {"member": "4 × (H2O taken up) on each face", "note": "Its faces have over 11 μC/cm² of uncancelled charge. Its polar shift is only rough, and can be off by up to 40% of the crystal's. It's taken from its middle cations' bonded anions alone, as the film is too thin or too rearranged for their whole cages. Some of its molecules are on no cation, and its levels depend on how those are turned, so they aren't compared."}, {"member": "4 × (O replaced by 2 F) on each face", "note": "Its faces have over 11 μC/cm² of uncancelled charge. It was cut through a plane of cations, which left at least one face grooved or stepped, with its outer plane only partly filled. Its layers here are equal groups of cations in order of their heights as cut, and one may span two planes. It's so thin that our marks say little about its phase. It lies on another cut of the crystal than the one that breaks the fewest bonds, on which it ended higher or left its phase. Like films may lie on either cut, and a difference between them can be mainly due to that. The bare film that its change counts from lies on another cut of the crystal, so that change includes rearranging the film from one cut to the other. Its polar shift is only rough, and can be off by up to 40% of the crystal's. It's taken from its middle cations' bonded anions alone, as the film is too thin or too rearranged for their whole cages.", "r²SCAN+rVV10": 5.9, "one-shot HSE06": 7.22, "HSE06": 7.12}], "agreement": {"margin": 0.05, "all methods": {"on_each_member's_sign": {"agree": 2, "disagree": 0}, "on_each_pair's_order": {"agree": 1, "disagree": 0}}, "one-shot HSE06 against r²SCAN+rVV10": {"on_each_member's_sign": {"agree": 2, "disagree": 0}, "on_each_pair's_order": {"agree": 1, "disagree": 0}, "mean_difference": 1.23, "mean_absolute_difference_as_percent_of_the_mean_size": 24.2, "mean_absolute_difference_in_changes_between_members_as_percent_of_their_mean_size": 10.6}, "HSE06 against r²SCAN+rVV10": {"on_each_member's_sign": {"agree": 2, "disagree": 0}, "on_each_pair's_order": {"agree": 1, "disagree": 0}, "mean_difference": 1.09, "mean_absolute_difference_as_percent_of_the_mean_size": 21.5, "mean_absolute_difference_in_changes_between_members_as_percent_of_their_mean_size": 15.6}}}, {"quantity": "the vacuum's level beside the polarisation's negative face, over that beside its positive one, in eV", "methods_and_checks": [{"for": ["bare"], "about": "Single points, in VASP unless another code is named, on r²SCAN+rVV10 structures that the learned potential PET-MAD searched, at 0 K with static nuclei. One-shot HSE06 is HSE06's energy and levels on r²SCAN+rVV10's orbitals, without self-consistency. It hasn't been checked against measurements. A search with twice the effort, from another seed, found a lower form, by over 0.02 J/m², in 0 of 40 bare films that keep their phase. The largest gain was 0.00 J/m², or 0% of their mean surface energy. The records give the forms so found, but a film with no such start may have missed as much."}, {"for": ["4 × (O replaced by 2 F) on each face"], "about": "Single points, in VASP unless another code is named, on r²SCAN+rVV10 structures that the learned potential PET-MAD searched, at 0 K with static nuclei. One-shot HSE06 is HSE06's energy and levels on r²SCAN+rVV10's orbitals, without self-consistency. It hasn't been checked against measurements. A search with twice the effort, from another seed, found a lower form, by over 0.02 J/m², in 3 of 34 films with an ending or moved ions that keep their phase. The largest gain was 0.09 J/m², or 8% of their mean surface energy. The records give the forms so found, but a film with no such start may have missed as much."}], "members": [{"member": "bare", "note": "Its faces have over 11 μC/cm² of uncancelled charge. Its polar shift is only rough, and can be off by up to 40% of the crystal's. It's taken from its middle cations' bonded anions alone, as the film is too thin or too rearranged for their whole cages.", "r²SCAN+rVV10": 0.82, "r²SCAN": 0.83, "PBEsol": 0.76, "LDA": 0.76}, {"member": "4 × (O replaced by 2 F) on each face", "note": "Its faces have over 11 μC/cm² of uncancelled charge. It was cut through a plane of cations, which left at least one face grooved or stepped, with its outer plane only partly filled. Its layers here are equal groups of cations in order of their heights as cut, and one may span two planes. It's so thin that our marks say little about its phase. It lies on another cut of the crystal than the one that breaks the fewest bonds, on which it ended higher or left its phase. Like films may lie on either cut, and a difference between them can be mainly due to that. The bare film that its change counts from lies on another cut of the crystal, so that change includes rearranging the film from one cut to the other. Its polar shift is only rough, and can be off by up to 40% of the crystal's. It's taken from its middle cations' bonded anions alone, as the film is too thin or too rearranged for their whole cages.", "r²SCAN+rVV10": 0.26, "r²SCAN": 0.27, "PBEsol": 0.24, "LDA": 0.24}], "agreement": {"margin": 0.05, "all methods": {"on_each_member's_sign": {"agree": 2, "disagree": 0}, "on_each_pair's_order": {"agree": 1, "disagree": 0}}, "r²SCAN against r²SCAN+rVV10": {"on_each_member's_sign": {"agree": 2, "disagree": 0}, "on_each_pair's_order": {"agree": 1, "disagree": 0}, "mean_difference": 0.01, "mean_absolute_difference_as_percent_of_the_mean_size": 1.9, "mean_absolute_difference_in_changes_between_members_as_percent_of_their_mean_size": 0.0}, "PBEsol against r²SCAN+rVV10": {"on_each_member's_sign": {"agree": 2, "disagree": 0}, "on_each_pair's_order": {"agree": 1, "disagree": 0}, "mean_difference": -0.04, "mean_absolute_difference_as_percent_of_the_mean_size": 7.4, "mean_absolute_difference_in_changes_between_members_as_percent_of_their_mean_size": 7.1}, "LDA against r²SCAN+rVV10": {"on_each_member's_sign": {"agree": 2, "disagree": 0}, "on_each_pair's_order": {"agree": 1, "disagree": 0}, "mean_difference": -0.04, "mean_absolute_difference_as_percent_of_the_mean_size": 7.4, "mean_absolute_difference_in_changes_between_members_as_percent_of_their_mean_size": 7.1}}}, {"quantity": "the polar shift in the film's middle, as a percentage of the crystal's", "methods_and_checks": [{"for": ["bare"], "about": "Single points, in VASP unless another code is named, on r²SCAN+rVV10 structures that the learned potential PET-MAD searched, at 0 K with static nuclei. One-shot HSE06 is HSE06's energy and levels on r²SCAN+rVV10's orbitals, without self-consistency. It hasn't been checked against measurements. A search with twice the effort, from another seed, found a lower form, by over 0.02 J/m², in 0 of 40 bare films that keep their phase. The largest gain was 0.00 J/m², or 0% of their mean surface energy. The records give the forms so found, but a film with no such start may have missed as much."}, {"for": ["4 × (H2O taken up) on each face"], "about": "Single points, in VASP unless another code is named, on r²SCAN+rVV10 structures that the learned potential PET-MAD searched, at 0 K with static nuclei. One-shot HSE06 is HSE06's energy and levels on r²SCAN+rVV10's orbitals, without self-consistency. It hasn't been checked against measurements. A search with twice the effort, from another seed, found a lower form, by over 0.02 J/m², in 3 of 34 films with an ending or moved ions that keep their phase. The largest gain was 0.09 J/m², or 8% of their mean surface energy. The records give the forms so found, but a film with no such start may have missed as much. With hydrogen on the faces, the levels depend on which of several nearly tied arrangements is lowest. In 33 of our first 94 watered films with several forms, those within 0.1 eV of each other differed by over 0.5 eV in the vacuum's step, and by up to 1.9 eV, or 30% of an ionisation energy."}, {"for": ["4 × (O replaced by 2 F) on each face"], "about": "Single points, in VASP unless another code is named, on r²SCAN+rVV10 structures that the learned potential PET-MAD searched, at 0 K with static nuclei. One-shot HSE06 is HSE06's energy and levels on r²SCAN+rVV10's orbitals, without self-consistency. It hasn't been checked against measurements. A search with twice the effort, from another seed, found a lower form, by over 0.02 J/m², in 3 of 34 films with an ending or moved ions that keep their phase. The largest gain was 0.09 J/m², or 8% of their mean surface energy. The records give the forms so found, but a film with no such start may have missed as much."}], "members": [{"member": "bare", "note": "Its faces have over 11 μC/cm² of uncancelled charge. Its polar shift is only rough, and can be off by up to 40% of the crystal's. It's taken from its middle cations' bonded anions alone, as the film is too thin or too rearranged for their whole cages."}, {"member": "4 × (H2O taken up) on each face", "note": "Its faces have over 11 μC/cm² of uncancelled charge. Its polar shift is only rough, and can be off by up to 40% of the crystal's. It's taken from its middle cations' bonded anions alone, as the film is too thin or too rearranged for their whole cages. Some of its molecules are on no cation, and its levels depend on how those are turned, so they aren't compared."}, {"member": "4 × (O replaced by 2 F) on each face", "note": "Its faces have over 11 μC/cm² of uncancelled charge. It was cut through a plane of cations, which left at least one face grooved or stepped, with its outer plane only partly filled. Its layers here are equal groups of cations in order of their heights as cut, and one may span two planes. It's so thin that our marks say little about its phase. It lies on another cut of the crystal than the one that breaks the fewest bonds, on which it ended higher or left its phase. Like films may lie on either cut, and a difference between them can be mainly due to that. The bare film that its change counts from lies on another cut of the crystal, so that change includes rearranging the film from one cut to the other. Its polar shift is only rough, and can be off by up to 40% of the crystal's. It's taken from its middle cations' bonded anions alone, as the film is too thin or too rearranged for their whole cages."}]}]}